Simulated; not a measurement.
{"formula": "CaMg3Cu2", "space_group": "P6/mmm", "property": "optical response and colour of a metal", "method": {"name": "r²SCAN", "program": "dft", "known_error": "In our tests on 21 metals, its reflectance near 633 nm missed the measured one by 4 percentage points in the median, but by 19 to 28 in copper, TiN and AuAl₂, and in an earlier test by 38 in VN."}, "notes": ["The spectrum is that of independent particles, without local fields or spin–orbit coupling. The free electrons' damping isn't calculated, but taken as 0.1 eV. The transitions between bands are smeared by 0.1 eV, and their lifetimes, which would smooth peaks and dips, are left out.", "A reflectance is a flat surface's at normal incidence, and the colour is that of its mirror reflection in daylight. They and ε are means over polarisations. The film is free-standing and has that mean ε, and the sunlight is AM1.5G. The sphere is far smaller than the wavelength, and a value for a range is a mean over photon energy.", "r²SCAN puts the filled d bands of Cu too high, so any transitions from them begin too low, in a true metal by some tenths of an eV.", "The lowest plasmon is taken as the first energy at which ε₁ rises through zero with an ε₂ under 2, or under 5 if that zero is sharp. The strongest peak of energy loss can lie far higher. Over 8 eV ε₁ often grazes zero, so the plasmon can be many eV wide, and another zero could have counted. Its energy hasn't been tested against measurement."], "values": {"unscreened_plasma_energy_of_free_electrons_eV": 5.26, "least_unscreened_plasma_energy_over_polarisations_eV": 4.35, "polarisation_of_plasmon_and_onset": "along c", "lowest_plasmon_eV": 10.7, "interband_onset_eV": null, "reflectance_percent": {"450 nm": 72, "550 nm": 79, "633 nm": 80, "650 nm": 81}, "permittivity_at_633_nm": {"ε1": -15, "ε2": 8.0}, "interband_ε2": {"0.5 eV": 135, "0.75 eV": 53, "1 eV": 26, "1.25 eV": 15, "1.5 eV": 9.3, "2 eV": 7.6, "3 eV": 4.1, "5 eV": 3.0}, "plasmonic_quality_−ε1/ε2_at_633_nm": 1.9, "colour_CIELAB": {"L*": 91, "a*": -3, "b*": 5, "C*": 6}, "sunlight_absorbed_by_an_opaque_piece_percent": 18, "daylight_through_a_10_nm_film_percent": 40, "width_of_hyperbolic_range_eV": 0.0, "absorption_of_a_small_sphere_in_water_um2_per_um3": {"400 to 700 nm": 28, "700 to 1350 nm": 2.1}, "mean_interband_ε2_from_800_to_2500_nm": 38}, "structure": {"cell": {"a": 9.839, "c": 4.425}, "sites": [["Ca", "1a", 0, 0, 0], ["Ca", "2d", "1/3", "2/3", 0.5], ["Mg", "3f", 0.5, 0, 0], ["Mg", "6k", 0.2977, 0, 0.5], ["Cu", "6l", 0.1794, 0.3588, 0]], "relaxed_in": "r²SCAN", "starting_structure": "a calculated one from the Alexandria database"}, "ground_state": {"method": "r²SCAN", "program": "dft", "energy_above_hull_meV_per_atom": 59, "magnetic_order": "none"}, "notes_on_the_results": {"notes": ["The free electrons' plasma energy is 5.26 eV (4.4 across c and 6.7 along c). The plasmon is given for light polarised along c, where the crystal conducts best. With the transitions between bands, the lowest plasmon lies at 10.70 eV, where that polarisation's ε₁ rises through zero and ε₂, with the free electrons' part, is 0.45.", "Up to 8 eV, the mean ε₂ of the transitions between bands has a local peak of 4.9 at 3.8 eV. For light polarised along c, the ε₂ of the transitions between bands is already over 1 at 0.3 eV, the lowest energy that is looked at, so no onset is given. A clear window, in which it stays under 1 just above the plasmon, is looked for only where the plasmon lies under 5 eV.", "At 633 nm, depending on the polarisation, it reflects 77% across c and 86% along c, a contrast of 9 points.", "The absorption of a small sphere of it in water has no strong, clear peak between 0.5 and 5 eV, but rises to 162 μm² per μm³ by 5 eV. The sphere's plasmon needs ε₁ near −3.5 and a small ε₂."]}, "run_times": {"this_property": ["r²SCAN single point with independent-particle optics (18 atoms, 250 k-points, 242 bands, k·p interpolation between the k-points): 3.0 min on 4 vCPUs (Intel Xeon)."]}}